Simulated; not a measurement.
{"material": "amorphous Ti₀.₆Sc₀.₄O₁.₃₁N₀.₃₃ on Si", "family": "amorphous insulators on silicon, germanium and other cubic channels", "design": {"channel": "Si", "host": "Ti", "guest": "Sc", "share": 0.4, "nitrogen": 0.2}, "what": "one periodic stack of amorphous Ti₀.₆Sc₀.₄O₁.₃₁N₀.₃₃ and Si(001), with two interfaces", "formula": "Sc18Ti27N18O70Si88", "method": "A stack is periodic, with two abrupt interfaces on Si(001), and has no native oxide, interlayer, hydrogen or fixed charge. The insulator has just enough extra anions to take the electrons of the faces' cut bonds. The insulator was melted and quenched between the faces by the learned potential PET-MAD, with every mass set to 25 u, under restraints that keep the channel whole, its back bonds free of anions, the anions apart and the film unpolarised. Then r²SCAN relaxed it for up to about eight steps at one k-point, with the channel's inner planes held, and lined up the two sides by the potentials at their atoms. The insulator's edges are medians over 6 cells of the glass alone, which PET-MAD quenched and r²SCAN relaxed. They are from PBE0 with 1/ε∞ of exact exchange, in one snapshot of PET-MAD's zero-point and 300 K vibrations. The channel's edges are HSE06's at r²SCAN's lattice, with the valence edge raised as spin–orbit coupling raises r²SCAN's. The code is our DFT code, but for the channel's lattice and spin–orbit shift and the glass's ε∞, which are VASP's.", "check_against_measurements": {"summary": "This method failed its check, against internal photoemission from one group on 12 channels and photoemission from seven groups on silicon. Between channels, a change in the insulator's conduction edge over the channel's valence edge was 0.68 eV off (root mean square), where 0.5 was allowed and predicting no change gives 0.70. A change of insulator was 0.69 eV off for electrons, against 0.64, and 0.87 for holes, against 0.92. Without silica, both were about twice as far off as predicting no change. Against internal photoemission, the conduction edges of insulators other than silica lay 0.5 eV too low on silicon, on average, and 0.5 eV too high on germanium. Barriers for holes were 0.7 eV too high on average, and Al₂O₃'s and HfO₂'s on silicon 0.9 to 2.3 eV too high. Nine of the alloy channels weren't compared, SiGe among them. The channel's gap, which the barrier for electrons subtracts, is unchecked, as are the density, the permittivity and the bonds.", "properties": {}}, "caveats": ["The potential feels no long-range field, and it sets where the ions near the interface end up, and so the interface's dipole. Melting eight pairs again in r²SCAN moved their mean barriers by up to 0.7 eV, and the standard errors leave that out.", "A stack has a gap if r²SCAN gives it over 0.3 eV at its one k-point. The others are averaged in, and the mean is unsound if they are the majority.", "By our own rule, a cell is partly crystallised if its cations' strongest Bragg peak is over half a perfect crystal's. Glassy ones have 0.15 to 0.4 of it, and some lie between.", "The hybrid's gaps of these glasses can miss those of real films by about 2 eV either way. Silica's is 9.9 eV against a measured 8.9 (Afanas'ev and Stesmans, 2000)."], "against_photoemission": "This very pair wasn't compared. In the check's TiO₂ on Si, the barrier for holes is 1.13 eV above one group's measured value. Nitrogen moves the valence edge, and this design may miss by another amount.", "this_stack": {"electron_barrier_ev": -0.066, "hole_barrier_ev": 2.746, "r2scan_gap_at_one_k_point_ev": 0.064}, "mean_of_all_stacks": {"electron_barrier_ev": 0.065, "hole_barrier_ev": 2.613, "percent_with_a_gap": 50.0}, "partly_crystallised": false, "strongest_bragg_peak_of_the_cations": 0.339, "mean_atom_of_the_channel_faces": {"bonds_to_insulator_anions": 2.0, "bonds_to_insulator_cations": 0.0, "bonds_along_the_face": 0.0, "share_with_under_four_bonds": 0.0}, "largest_force_left_ev_angstrom": 0.089, "quench_ps": 13.8, "structure_from_learned_potential": {"lattice_angstrom": [[10.88, 0.0, 0.0], [0.0, 10.88, 0.0], [0.0, 0.0, 30.005]], "sites_fractional": [["Si", 0.0144, 0.0168, 0.4508], ["Si", 0.2338, 0.213, 0.4633], ["Si", 0.0274, 0.5263, 0.457], ["Si", 0.2348, 0.7316, 0.4467], ["Si", 0.533, 0.0125, 0.4475], ["Si", 0.721, 0.2377, 0.4526], ["Si", 0.5181, 0.5294, 0.4579], ["Si", 0.7396, 0.731, 0.462], ["Si", 0.1346, 0.3714, 0.4156], ["Si", 0.3723, 0.1196, 0.4104], ["Si", 0.1218, 0.8754, 0.4055], ["Si", 0.3794, 0.6216, 0.4064], ["Si", 0.617, 0.3824, 0.4095], ["Si", 0.874, 0.1333, 0.4092], ["Si", 0.6417, 0.8672, 0.4081], ["Si", 0.8779, 0.625, 0.4123], ["Si", 0.0045, 0.2561, 0.3652], ["Si", 0.2507, 0.9993, 0.3623], ["Si", 0.9951, 0.7486, 0.3629], ["Si", 0.2508, 0.4945, 0.3642], ["Si", 0.4959, 0.2508, 0.3643], ["Si", 0.7555, 0.0026, 0.3629], ["Si", 0.5034, 0.7517, 0.363], ["Si", 0.7507, 0.5013, 0.3647], ["Si", 0.125, 0.125, 0.3173], ["Si", 0.375, 0.375, 0.3173], ["Si", 0.125, 0.625, 0.3173], ["Si", 0.375, 0.875, 0.3173], ["Si", 0.625, 0.125, 0.3173], ["Si", 0.875, 0.375, 0.3173], ["Si", 0.625, 0.625, 0.3173], ["Si", 0.875, 0.875, 0.3173], ["Si", 0.0, 0.0, 0.2719], ["Si", 0.25, 0.25, 0.2719], ["Si", 0.0, 0.5, 0.2719], ["Si", 0.25, 0.75, 0.2719], ["Si", 0.5, 0.0, 0.2719], ["Si", 0.75, 0.25, 0.2719], ["Si", 0.5, 0.5, 0.2719], ["Si", 0.75, 0.75, 0.2719], ["Si", 0.125, 0.375, 0.2266], ["Si", 0.375, 0.125, 0.2266], ["Si", 0.125, 0.875, 0.2266], ["Si", 0.375, 0.625, 0.2266], ["Si", 0.625, 0.375, 0.2266], ["Si", 0.875, 0.125, 0.2266], ["Si", 0.625, 0.875, 0.2266], ["Si", 0.875, 0.625, 0.2266], ["Si", 0.0, 0.25, 0.1813], ["Si", 0.25, 0.0, 0.1813], ["Si", 0.0, 0.75, 0.1813], ["Si", 0.25, 0.5, 0.1813], ["Si", 0.5, 0.25, 0.1813], ["Si", 0.75, 0.0, 0.1813], ["Si", 0.5, 0.75, 0.1813], ["Si", 0.75, 0.5, 0.1813], ["Si", 0.125, 0.125, 0.136], ["Si", 0.375, 0.375, 0.136], ["Si", 0.125, 0.625, 0.136], ["Si", 0.375, 0.875, 0.136], ["Si", 0.625, 0.125, 0.136], ["Si", 0.875, 0.375, 0.136], ["Si", 0.625, 0.625, 0.136], ["Si", 0.875, 0.875, 0.136], ["Si", 0.9975, 0.0002, 0.0862], ["Si", 0.2496, 0.2493, 0.0911], ["Si", 0.0011, 0.5004, 0.0933], ["Si", 0.2481, 0.7509, 0.0929], ["Si", 0.5057, 0.9937, 0.091], ["Si", 0.7479, 0.2518, 0.0857], ["Si", 0.498, 0.5003, 0.0873], ["Si", 0.7488, 0.7515, 0.0895], ["Si", 0.1222, 0.3767, 0.048], ["Si", 0.3746, 0.1173, 0.0494], ["Si", 0.1232, 0.8599, 0.0449], ["Si", 0.3659, 0.632, 0.0455], ["Si", 0.6194, 0.3796, 0.0372], ["Si", 0.875, 0.1269, 0.0361], ["Si", 0.6203, 0.8664, 0.0409], ["Si", 0.8863, 0.6308, 0.0488], ["Si", 0.9754, 0.2993, 0.9969], ["Si", 0.26, 0.9806, 0.0053], ["Si", 0.0302, 0.7109, 0.9944], ["Si", 0.2237, 0.5201, 0.0027], ["Si", 0.5077, 0.2101, 0.9983], ["Si", 0.7255, 0.007, 0.9936], ["Si", 0.46, 0.7711, 0.9949], ["Si", 0.7739, 0.5121, 0.0004], ["O", 0.0535, 0.1127, 0.8721], ["O", 0.498, 0.9404, 0.5854], ["O", 0.6943, 0.21, 0.9039], ["N", 0.6668, 0.2671, 0.6061], ["O", 0.2882, 0.0562, 0.7982], ["N", 0.9647, 0.0543, 0.5857], ["Ti", 0.0036, 0.4833, 0.5668], ["N", 0.7473, 0.6191, 0.9591], ["N", 0.4226, 0.2164, 0.9484], ["N", 0.1114, 0.59, 0.9717], ["Sc", 0.145, 0.9855, 0.6074], ["O", 0.1492, 0.572, 0.5607], ["O", 0.5341, 0.3199, 0.7684], ["N", 0.7216, 0.0093, 0.5664], ["Sc", 0.4899, 0.809, 0.8885], ["Ti", 0.3036, 0.6304, 0.8242], ["Ti", 0.6303, 0.5695, 0.682], ["O", 0.2663, 0.3114, 0.7761], ["Ti", 0.3034, 0.2631, 0.5754], ["O", 0.6965, 0.5193, 0.5641], ["O", 0.7575, 0.9494, 0.9435], ["O", 0.6153, 0.1092, 0.9863], ["Sc", 0.4547, 0.9557, 0.8034], ["O", 0.9531, 0.9546, 0.4945], ["N", 0.4724, 0.2634, 0.8584], ["Sc", 0.4904, 0.5456, 0.5702], ["O", 0.9679, 0.5274, 0.7804], ["Sc", 0.0466, 0.6955, 0.8195], ["O", 0.9681, 0.788, 0.9543], ["O", 0.9702, 0.4881, 0.5048], ["O", 0.8339, 0.8214, 0.6086], ["O", 0.3635, 0.4195, 0.5935], ["Sc", 0.2294, 0.5262, 0.6197], ["O", 0.9148, 0.6371, 0.8643], ["O", 0.1805, 0.5918, 0.8638], ["O", 0.4301, 0.9359, 0.7357], ["O", 0.6264, 0.6323, 0.4666], ["O", 0.4415, 0.1627, 0.5832], ["O", 0.0589, 0.0573, 0.7904], ["O", 0.9055, 0.1886, 0.6567], ["O", 0.2472, 0.9309, 0.5576], ["Ti", 0.9809, 0.862, 0.7233], ["Ti", 0.2845, 0.9354, 0.7041], ["O", 0.344, 0.7415, 0.6997], ["O", 0.7421, 0.4778, 0.8854], ["Ti", 0.6297, 0.4688, 0.7649], ["O", 0.0956, 0.4008, 0.6131], ["O", 0.358, 0.679, 0.5849], ["Sc", 0.6579, 0.9816, 0.7225], ["Sc", 0.4526, 0.7893, 0.6265], ["O", 0.1568, 0.6938, 0.6414], ["O", 0.8656, 0.3979, 0.9855], ["O", 0.7957, 0.1304, 0.8248], ["O", 0.2864, 0.0592, 0.8842], ["Ti", 0.4422, 0.1181, 0.8931], ["Ti", 0.4073, 0.3407, 0.8076], ["O", 0.3653, 0.8884, 0.982], ["O", 0.9717, 0.3811, 0.8566], ["O", 0.6247, 0.1248, 0.4601], ["O", 0.3058, 0.9242, 0.6462], ["Ti", 0.9958, 0.744, 0.63], ["Ti", 0.6395, 0.3392, 0.8775], ["Ti", 0.0123, 0.2276, 0.6078], ["Sc", 0.8299, 0.7698, 0.9164], ["Sc", 0.0984, 0.4667, 0.9079], ["Sc", 0.3742, 0.0356, 0.5373], ["O", 0.5224, 0.589, 0.6384], ["O", 0.0459, 0.8188, 0.5744], ["Sc", 0.2153, 0.7454, 0.547], ["O", 0.1177, 0.1163, 0.466], ["N", 0.616, 0.8305, 0.7779], ["N", 0.9096, 0.3303, 0.5715], ["O", 0.4682, 0.4957, 0.5066], ["O", 0.6618, 0.0711, 0.6594], ["Sc", 0.7266, 0.0321, 0.8808], ["O", 0.9145, 0.6055, 0.5983], ["O", 0.3094, 0.4505, 0.9651], ["N", 0.5414, 0.5891, 0.7365], ["O", 0.019, 0.9082, 0.6587], ["N", 0.4948, 0.7051, 0.9451], ["Sc", 0.7414, 0.2537, 0.6707], ["Ti", 0.7395, 0.7685, 0.8134], ["Ti", 0.6803, 0.1998, 0.7853], ["O", 0.1873, 0.5066, 0.6978], ["O", 0.2317, 0.3401, 0.8912], ["O", 0.5767, 0.0745, 0.7799], ["Ti", 0.5017, 0.7626, 0.7313], ["O", 0.4202, 0.5014, 0.8222], ["Ti", 0.3811, 0.3645, 0.9212], ["O", 0.5806, 0.8137, 0.6833], ["O", 0.18, 0.0594, 0.9705], ["N", 0.2927, 0.2186, 0.5151], ["O", 0.8046, 0.8752, 0.8577], ["Ti", 0.6035, 0.1083, 0.6007], ["O", 0.0447, 0.275, 0.765], ["O", 0.129, 0.6363, 0.467], ["O", 0.5363, 0.44, 0.9166], ["O", 0.5088, 0.9539, 0.4982], ["O", 0.2988, 0.7853, 0.4905], ["N", 0.2015, 0.6282, 0.7757], ["Ti", 0.6181, 0.5957, 0.922], ["O", 0.1217, 0.8481, 0.8442], ["Ti", 0.7482, 0.3509, 0.5589], ["N", 0.8961, 0.7759, 0.7756], ["Ti", 0.8756, 0.6331, 0.7409], ["O", 0.7186, 0.3593, 0.8158], ["Sc", 0.9637, 0.2054, 0.8226], ["O", 0.7402, 0.2926, 0.502], ["N", 0.9974, 0.699, 0.7018], ["Ti", 0.1591, 0.0032, 0.8396], ["Ti", 0.1777, 0.1568, 0.761], ["O", 0.745, 0.1741, 0.7332], ["N", 0.5391, 0.9874, 0.8726], ["O", 0.388, 0.7819, 0.8322], ["O", 0.6946, 0.4194, 0.7092], ["Sc", 0.1298, 0.4419, 0.757], ["Sc", 0.1625, 0.1726, 0.9216], ["O", 0.8317, 0.9446, 0.7091], ["Ti", 0.7632, 0.6817, 0.5709], ["N", 0.1796, 0.1732, 0.6048], ["Sc", 0.8519, 0.0007, 0.6417], ["O", 0.6052, 0.7394, 0.5807], ["O", 0.1533, 0.8577, 0.7341], ["Ti", 0.6201, 0.8908, 0.5445], ["O", 0.6438, 0.7091, 0.874], ["N", 0.7697, 0.7767, 0.5178], ["O", 0.2152, 0.0949, 0.7085], ["O", 0.7718, 0.6483, 0.6908], ["Ti", 0.1842, 0.6738, 0.7093], ["O", 0.0496, 0.3005, 0.949], ["Ti", 0.9042, 0.9276, 0.5521], ["Ti", 0.8533, 0.4923, 0.8397], ["O", 0.7402, 0.5882, 0.7935]]}, "structure_after_r2scan": {"lattice_angstrom": [[10.88, 0.0, 0.0], [0.0, 10.88, 0.0], [0.0, 0.0, 30.005]], "sites_fractional": [["Si", 0.0136, 0.018, 0.4503], ["Si", 0.2333, 0.213, 0.4617], ["Si", 0.0283, 0.5321, 0.4576], ["Si", 0.2344, 0.7374, 0.4466], ["Si", 0.5337, 0.0137, 0.4465], ["Si", 0.7202, 0.2386, 0.4517], ["Si", 0.5165, 0.53, 0.4572], ["Si", 0.737, 0.7317, 0.4608], ["Si", 0.1335, 0.3744, 0.4163], ["Si", 0.3722, 0.12, 0.41], ["Si", 0.1203, 0.8773, 0.405], ["Si", 0.3777, 0.6243, 0.4068], ["Si", 0.6161, 0.3831, 0.4092], ["Si", 0.8736, 0.1346, 0.409], ["Si", 0.6407, 0.8686, 0.4071], ["Si", 0.8784, 0.6267, 0.4121], ["Si", 0.0051, 0.257, 0.3652], ["Si", 0.2508, 0.9996, 0.362], ["Si", 0.9957, 0.7489, 0.3625], ["Si", 0.2505, 0.4956, 0.3643], ["Si", 0.4965, 0.2506, 0.364], ["Si", 0.7561, 0.0033, 0.3625], ["Si", 0.503, 0.7512, 0.3627], ["Si", 0.7509, 0.5019, 0.3646], ["Si", 0.125, 0.125, 0.3173], ["Si", 0.375, 0.375, 0.3173], ["Si", 0.125, 0.625, 0.3173], ["Si", 0.375, 0.875, 0.3173], ["Si", 0.625, 0.125, 0.3173], ["Si", 0.875, 0.375, 0.3173], ["Si", 0.625, 0.625, 0.3173], ["Si", 0.875, 0.875, 0.3173], ["Si", 0.0, 0.0, 0.2719], ["Si", 0.25, 0.25, 0.2719], ["Si", 0.0, 0.5, 0.2719], ["Si", 0.25, 0.75, 0.2719], ["Si", 0.5, 0.0, 0.2719], ["Si", 0.75, 0.25, 0.2719], ["Si", 0.5, 0.5, 0.2719], ["Si", 0.75, 0.75, 0.2719], ["Si", 0.125, 0.375, 0.2266], ["Si", 0.375, 0.125, 0.2266], ["Si", 0.125, 0.875, 0.2266], ["Si", 0.375, 0.625, 0.2266], ["Si", 0.625, 0.375, 0.2266], ["Si", 0.875, 0.125, 0.2266], ["Si", 0.625, 0.875, 0.2266], ["Si", 0.875, 0.625, 0.2266], ["Si", 0.0, 0.25, 0.1813], ["Si", 0.25, 0.0, 0.1813], ["Si", 0.0, 0.75, 0.1813], ["Si", 0.25, 0.5, 0.1813], ["Si", 0.5, 0.25, 0.1813], ["Si", 0.75, 0.0, 0.1813], ["Si", 0.5, 0.75, 0.1813], ["Si", 0.75, 0.5, 0.1813], ["Si", 0.125, 0.125, 0.136], ["Si", 0.375, 0.375, 0.136], ["Si", 0.125, 0.625, 0.136], ["Si", 0.375, 0.875, 0.136], ["Si", 0.625, 0.125, 0.136], ["Si", 0.875, 0.375, 0.136], ["Si", 0.625, 0.625, 0.136], ["Si", 0.875, 0.875, 0.136], ["Si", 0.9975, 0.0006, 0.0861], ["Si", 0.2496, 0.2488, 0.0915], ["Si", 0.0011, 0.501, 0.0933], ["Si", 0.2475, 0.7508, 0.0927], ["Si", 0.5055, 0.9938, 0.0913], ["Si", 0.7483, 0.2514, 0.0856], ["Si", 0.4987, 0.4996, 0.0877], ["Si", 0.7484, 0.7518, 0.0899], ["Si", 0.1236, 0.3763, 0.0482], ["Si", 0.3728, 0.1159, 0.0497], ["Si", 0.1225, 0.8609, 0.0444], ["Si", 0.3681, 0.6315, 0.0455], ["Si", 0.619, 0.3786, 0.0371], ["Si", 0.8753, 0.1277, 0.0352], ["Si", 0.6209, 0.8674, 0.041], ["Si", 0.8839, 0.6309, 0.0489], ["Si", 0.9768, 0.3008, 0.9973], ["Si", 0.2615, 0.979, 0.0049], ["Si", 0.0248, 0.7143, 0.9959], ["Si", 0.2228, 0.5222, 0.0039], ["Si", 0.5064, 0.2088, 0.9995], ["Si", 0.723, 0.0091, 0.9939], ["Si", 0.4612, 0.7722, 0.9963], ["Si", 0.774, 0.509, 0.0011], ["O", 0.0514, 0.1132, 0.8724], ["O", 0.4962, 0.9395, 0.5837], ["O", 0.7031, 0.2109, 0.9044], ["N", 0.6638, 0.2661, 0.605], ["O", 0.2828, 0.0576, 0.7988], ["N", 0.964, 0.0557, 0.5857], ["Ti", 0.0019, 0.488, 0.5675], ["N", 0.7465, 0.6172, 0.9595], ["N", 0.4144, 0.2167, 0.9507], ["N", 0.1083, 0.5938, 0.9746], ["Sc", 0.1463, 0.9902, 0.6086], ["O", 0.1487, 0.5729, 0.5626], ["O", 0.5211, 0.321, 0.772], ["N", 0.7192, 0.012, 0.5654], ["Sc", 0.4862, 0.8077, 0.8916], ["Ti", 0.296, 0.6317, 0.8264], ["Ti", 0.6186, 0.5622, 0.6827], ["O", 0.2597, 0.3106, 0.7785], ["Ti", 0.3044, 0.2616, 0.5736], ["O", 0.6928, 0.5199, 0.5643], ["O", 0.7558, 0.9492, 0.9439], ["O", 0.6104, 0.1077, 0.9833], ["Sc", 0.4506, 0.9544, 0.8059], ["O", 0.9528, 0.9548, 0.4941], ["N", 0.4721, 0.2588, 0.8618], ["Sc", 0.4847, 0.5457, 0.57], ["O", 0.9618, 0.5265, 0.7795], ["Sc", 0.0393, 0.6955, 0.8211], ["O", 0.9653, 0.7874, 0.954], ["O", 0.968, 0.4986, 0.5056], ["O", 0.8351, 0.8253, 0.6078], ["O", 0.3572, 0.4193, 0.5929], ["Sc", 0.2238, 0.523, 0.6223], ["O", 0.902, 0.6405, 0.8625], ["O", 0.1734, 0.5952, 0.8661], ["O", 0.4219, 0.9323, 0.7389], ["O", 0.6253, 0.6322, 0.4657], ["O", 0.4378, 0.1576, 0.5818], ["O", 0.0552, 0.0571, 0.7907], ["O", 0.9021, 0.1886, 0.6566], ["O", 0.2474, 0.9314, 0.5596], ["Ti", 0.9733, 0.86, 0.7238], ["Ti", 0.2803, 0.9343, 0.7057], ["O", 0.3382, 0.7403, 0.702], ["O", 0.7383, 0.4776, 0.8857], ["Ti", 0.6197, 0.4664, 0.7654], ["O", 0.086, 0.4051, 0.6157], ["O", 0.3582, 0.6834, 0.5832], ["Sc", 0.6524, 0.9826, 0.7228], ["Sc", 0.4523, 0.7917, 0.6257], ["O", 0.1552, 0.694, 0.643], ["O", 0.867, 0.398, 0.9843], ["O", 0.79, 0.1288, 0.8239], ["O", 0.2865, 0.0574, 0.8838], ["Ti", 0.4399, 0.1132, 0.8967], ["Ti", 0.3969, 0.3388, 0.8125], ["O", 0.3684, 0.8893, 0.9804], ["O", 0.9615, 0.3764, 0.8528], ["O", 0.625, 0.1253, 0.4604], ["O", 0.3057, 0.9242, 0.6477], ["Ti", 0.994, 0.7476, 0.6302], ["Ti", 0.6406, 0.3376, 0.8791], ["Ti", 0.0069, 0.2299, 0.6076], ["Sc", 0.825, 0.77, 0.9177], ["Sc", 0.1204, 0.4734, 0.9166], ["Sc", 0.3724, 0.0311, 0.5346], ["O", 0.5137, 0.592, 0.6384], ["O", 0.046, 0.8195, 0.5744], ["Sc", 0.2139, 0.7473, 0.5463], ["O", 0.118, 0.1158, 0.4659], ["N", 0.6116, 0.8297, 0.779], ["N", 0.9081, 0.3331, 0.5706], ["O", 0.4659, 0.4973, 0.5062], ["O", 0.6591, 0.0709, 0.6585], ["Sc", 0.7261, 0.0319, 0.8815], ["O", 0.9118, 0.6093, 0.5987], ["O", 0.2888, 0.4569, 0.959], ["N", 0.5295, 0.5862, 0.7369], ["O", 0.0159, 0.91, 0.6588], ["N", 0.4944, 0.7013, 0.9469], ["Sc", 0.7363, 0.252, 0.6702], ["Ti", 0.7337, 0.7663, 0.8151], ["Ti", 0.673, 0.1991, 0.7856], ["O", 0.1828, 0.5074, 0.6994], ["O", 0.237, 0.336, 0.8882], ["O", 0.5696, 0.0737, 0.7808], ["Ti", 0.4982, 0.762, 0.732], ["O", 0.4091, 0.4996, 0.827], ["Ti", 0.3819, 0.3612, 0.9205], ["O", 0.573, 0.8221, 0.6838], ["O", 0.1802, 0.0554, 0.9695], ["N", 0.2946, 0.216, 0.5137], ["O", 0.7998, 0.8749, 0.8577], ["Ti", 0.601, 0.1063, 0.5997], ["O", 0.0395, 0.2739, 0.7645], ["O", 0.1308, 0.6413, 0.4685], ["O", 0.5368, 0.436, 0.9193], ["O", 0.5109, 0.9512, 0.4967], ["O", 0.2968, 0.7967, 0.4902], ["N", 0.1952, 0.6277, 0.7773], ["Ti", 0.6174, 0.5933, 0.9231], ["O", 0.1183, 0.8481, 0.8429], ["Ti", 0.7458, 0.3515, 0.5583], ["N", 0.8902, 0.7756, 0.7757], ["Ti", 0.8677, 0.6326, 0.7414], ["O", 0.7105, 0.3588, 0.8162], ["Sc", 0.9588, 0.2045, 0.8227], ["O", 0.7395, 0.2966, 0.5009], ["N", 0.9872, 0.6993, 0.7008], ["Ti", 0.1543, 0.004, 0.84], ["Ti", 0.1734, 0.1572, 0.7616], ["O", 0.7356, 0.1715, 0.7329], ["N", 0.5385, 0.9861, 0.8749], ["O", 0.384, 0.7807, 0.8351], ["O", 0.681, 0.4117, 0.709], ["Sc", 0.1253, 0.4415, 0.7584], ["Sc", 0.1627, 0.1722, 0.9221], ["O", 0.8255, 0.9424, 0.7085], ["Ti", 0.7606, 0.6814, 0.5703], ["N", 0.1754, 0.1787, 0.6034], ["Sc", 0.8488, 0.001, 0.6419], ["O", 0.6063, 0.7424, 0.5817], ["O", 0.1462, 0.855, 0.7336], ["Ti", 0.6206, 0.8902, 0.5433], ["O", 0.6393, 0.709, 0.875], ["N", 0.7671, 0.7748, 0.5169], ["O", 0.2107, 0.0936, 0.709], ["O", 0.7582, 0.6433, 0.6933], ["Ti", 0.1795, 0.6754, 0.7102], ["O", 0.0545, 0.3036, 0.9495], ["Ti", 0.9069, 0.929, 0.5522], ["Ti", 0.8481, 0.4901, 0.8389], ["O", 0.7346, 0.5864, 0.7924]]}, "definitions": "The barrier for holes is the channel's valence edge less the insulator's, and that for electrons is the insulator's conduction edge less the channel's. By our own rule, the glass's valence edge passes over one filled level for every 20 anions, which in oxides usually puts it 0.2 to 0.7 eV under the highest, and with nitrogen can put it further. Its conduction edge passes over up to as many empty levels that are spread over fewer than ten atoms.", "run_times": ["r²SCAN and HSE06 on the channel's crystal in our DFT code (8 atoms): 26 s on 16 vCPUs (Intel Xeon).", "melt, quench and vibrations of the glass with PET-MAD, 6 runs (106 atoms): 2,267 to 3,290 s each on 4 vCPUs (AMD EPYC).", "r²SCAN relaxation of the glass in our DFT code, 6 runs (106 atoms): 126 to 557 s each on 16 vCPUs (AMD EPYC, Intel Xeon).", "levels of the glass in our DFT code, once with HSE06 and twice with dielectric-dependent PBE0, 6 runs (106 atoms): 236 to 696 s each on 16 vCPUs (AMD EPYC, Intel Xeon).", "melt and quench of the insulator on the channel with PET-MAD, 10 runs (221 atoms): 490 to 2,471 s each on 16 vCPUs (AMD EPYC, Intel Xeon).", "r²SCAN relaxation of the stack in our DFT code, 10 runs (221 atoms): 109 to 397 s each on 16 vCPUs (AMD EPYC, Intel Xeon)."]}